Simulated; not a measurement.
{"formula": "MnTi2GeO6", "space_group": "R3", "property": "altermagnetism and spin splitting", "method": {"name": "r²SCAN+U (U = 1.7 eV on Mn and 1.4 eV on Ti)", "program": "dft", "known_error": "Its classing of a given order agreed with a second analysis for all 137 antiferromagnets in our tests, so it is as sure as the calculated order and structure."}, "notes": ["These values belong to the calculated collinear order, which may well not be the real one, and another order would have others.", "The remaining notes are on the crystal's structure and ground state.", "In our tests on oxides, the gap in r²SCAN with a U missed measured ones by 0.5 eV on average, and was about as often too wide as too narrow.", "r²SCAN+U can choose the wrong magnetic order, or give one to a crystal that really has none."], "structure": {"cell": {"a": 5.102, "c": 15.577}, "sites": [["Mn", "3a", 0, 0, 0], ["Ti", "3a", 0, 0, 0.2087], ["Ti", "3a", 0, 0, 0.5208], ["Ge", "3a", 0, 0, 0.7392], ["O", "9b", 0.0104, 0.3666, 0.7883], ["O", "9b", 0.0209, 0.6817, 0.2606]], "relaxed_in": "r²SCAN+U (U = 1.7 eV on Mn and 1.4 eV on Ti)", "starting_structure": "a calculated one, made by putting other elements into a structure from the Materials Project or the Crystallography Open Database and relaxing it with the learned potential PET-OMat"}, "values": {"is_altermagnet": false, "largest_spin_moment_within_a_sphere_μB": 4.2}, "ground_state": {"method": "r²SCAN+U", "program": "dft", "energy_above_hull_meV_per_atom": 142, "magnetic_order": "antiferromagnetic"}, "notes_on_the_results": {"notes": ["In the calculated order, spins are opposed in 2/3 of the Mn–Mn pairs at 5.10 Å and in 1/3 at 5.97 Å. The real crystal's pattern can be another.", "It isn't an altermagnet, since a translation takes one spin's atoms to the other's, which makes the two spins' bands the same at every k-point. None of the orders that were searched is one."]}}